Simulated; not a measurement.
{"material": "P6₃/mmc Ti(0001) on Fd-3m LaRh₂(111)", "family": "joints between two conductors", "design": {"substrate": "LaRh2", "film": "Ti", "fit": 1}, "method": "One abrupt interface between two stoichiometric slabs in vacuum, at 0 K, with the film strained to the substrate. Each crystal was relaxed beforehand in r²SCAN+rVV10 in VASP. The learned potential PET-MAD ranked its faces and endings, and with D3 chose the arrangement, and but for a ferromagnet set the film's thinning and inner displacements and each slab's far face, which DFT holds as they are. r²SCAN+rVV10 in our DFT code (PAW, 480 eV, dipole correction) relaxed up to 6 Å on each side of the interface, and the same atoms of each slab alone, for up to three pairs of endings. The values are those of the pair with the highest work of separation less what its two cuts cost in the potential.", "check_against_measurements": {"summary": "The works were compared with published values for 30 pairs. The 6 pairs of solid elements, whose values rest on estimated surface energies, were 0.27 J/m² off (root mean square), but the 24 of a metal on a carbide, nitride or boride, mostly measured as liquid drops and then raised by 28% (the median by which the solid metals' calculated surface energies exceed their liquids' measured surface tensions), were 1.3 J/m² too high on average, and their differences hardly beat predicting none (1.15 against 1.26 J/m²). The work functions of 41 faces, nearly all of elements, were 0.31 eV off, and 0.11 eV too low on average. Works between other compounds, and the distance, are unchecked. About a fifth of the library was added after this comparison: most of its magnets, ordered alloys and semimetals, every crystal of over 24 atoms, and those with Pr, Nd or a noble gas.", "properties": {"work of separation": {"bar": "missed, with an error in a change of 1.18 J/m², against a bar of 0.45 and 1.44 for predicting no change", "least_change_taken_as_resolved": "1.45 J/m²"}, "contact potential": {"bar": "missed, with an error in a change of 0.41 eV, against a bar of 0.30 and 0.82 for predicting no change", "least_change_taken_as_resolved": "0.45 eV"}}}, "known_limit": "Where a line on other endings gives only their values, their warnings weren't printed. Such an ending may have a field, charge in its bands, next to no gap or rearranged atoms, as about half of those in a test of junctions did.", "warnings": ["Nothing tests whether the two crystals would react, or whether this interface could be grown. Other faces, endings or oxygen contents can give very different values."], "substrate": {"formula": "LaRh2", "space_group": "Fd-3m", "lattice_lengths_A": [7.628, 7.628, 7.628], "face": "(111)", "cells_in_the_ending": 1, "outer_planes_before_relaxing": "Rh, La at 0.6 Å, Rh₃ at 2.2 Å", "bare_work_function_eV": 3.06}, "film": {"formula": "Ti", "space_group": "P6_3/mmc", "lattice_lengths_A": [2.93, 2.93, 4.638], "face": "(0001)", "cells_in_the_ending": 1, "outer_planes_before_relaxing": "Ti, Ti at 2.3 Å", "bare_work_function_eV": 4.58}, "fit": "13 cells of Ti(0001) on 4 of LaRh₂(111), with [52-70] along [10-1], in 100.8 Å² and 137 atoms; the film is strained by +2.1% and +2.1% in the plane and −1.3% along its normal", "values": {"work_of_separation_J_per_m2": 3.33, "shortest_distance_across_A": 2.34, "contact_potential_eV": 1.53}, "standard_errors": {}, "definitions": {"work_of_separation_J_per_m2": "The energy to part the interface into two relaxed slabs, with the film still strained.", "shortest_distance_across_A": "The shortest distance between an atom of the substrate and one of the film.", "contact_potential_eV": "The film's work function less the substrate's, on the bare faces that join."}, "search": ["the learned potential PET-MAD, with D3's dispersion, relaxed 32 placings of 2 pairs of endings, and has a work of separation of 3.51 J/m² for this one", "LaRh₂ ends, before relaxing and in one cell of its face, in Rh, La at 0.6 Å, Rh₃ at 2.2 Å", "Ti ends, before relaxing and in one cell of its face, in Ti, Ti at 2.3 Å"], "other_endings": ["in the same DFT with LaRh₂ ending in La, Rh₃ at 1.7 Å, which ranks 1.18 J/m² behind: contact potential +2.47 eV and work of separation 2.17 J/m²"], "bonding": "shortest distance across 2.34 Å (Ti–Rh, the film's atom first); contacts within 1.17 times their covalent radii and 0.7 Å of both atoms' shortest: Ti–Rh 11.9 per nm² at 2.34–2.62 Å, Ti–La 5.0 per nm² at 2.89–3.21 Å", "structure": {"cell_A": [[10.788, 0.0, 0.0], [-5.394, 9.342, 0.0], [0.0, 0.0, 38.4]], "symbols": "La Rh Rh Rh La Rh La Rh Rh Rh La Rh La Rh Rh Rh La Rh La Rh Rh Rh La Rh La Rh Rh Rh La Rh La Rh Rh Rh La Rh La Rh Rh Rh La Rh La Rh Rh Rh La Rh La Rh Rh Rh La Rh La Rh Rh Rh La Rh La Rh Rh Rh La Rh La Rh Rh Rh La Rh Ti Ti Ti Ti Ti Ti Ti Ti Ti Ti Ti Ti Ti Ti Ti Ti Ti Ti Ti Ti Ti Ti Ti Ti Ti Ti Ti Ti Ti Ti Ti Ti Ti Ti Ti Ti Ti Ti Ti Ti Ti Ti Ti Ti Ti Ti Ti Ti Ti Ti Ti Ti Ti Ti Ti Ti Ti Ti Ti Ti Ti Ti Ti Ti Ti", "substrate_atoms": 72, "positions_from_the_learned_potential_A": [[0.01, 3.12, 7.49], [4.07, 0.77, 8.94], [1.34, 0.76, 8.93], [2.7, 3.14, 8.94], [-0.0, 3.11, 10.68], [2.7, 1.55, 11.06], [5.39, 9.34, 11.68], [1.35, 2.34, 13.32], [9.44, 2.34, 13.32], [2.7, -0.0, 13.32], [-0.0, 0.01, 14.99], [0.02, 3.11, 15.54], [2.71, 1.52, 16.04], [-1.3, 3.85, 17.76], [1.37, 3.99, 17.7], [0.04, 1.55, 17.74], [2.47, 1.87, 19.26], [8.11, 4.23, 20.03], [-2.69, 7.79, 7.49], [1.38, 5.44, 8.94], [-1.36, 5.43, 8.93], [0.01, 7.81, 8.94], [-2.7, 7.78, 10.68], [0.0, 6.22, 11.06], [8.09, 4.67, 11.68], [-1.35, 7.01, 13.32], [6.74, 7.01, 13.32], [0.0, 4.67, 13.32], [-2.7, 4.7, 14.98], [-2.71, 7.78, 15.54], [0.0, 6.23, 16.06], [-4.08, 8.54, 17.74], [-1.42, 8.56, 17.76], [-2.63, 6.17, 17.7], [-0.05, 6.25, 19.37], [5.38, 9.32, 20.17], [5.4, 3.12, 7.49], [9.47, 0.77, 8.94], [6.73, 0.76, 8.93], [8.1, 3.14, 8.94], [5.39, 3.11, 10.68], [8.09, 1.55, 11.06], [-0.0, 9.34, 11.68], [6.74, 2.34, 13.32], [4.05, 2.34, 13.32], [8.09, -0.0, 13.32], [0.02, 9.34, 14.98], [5.39, 3.12, 15.51], [8.12, 1.6, 16.03], [4.09, 3.98, 17.67], [6.79, 3.82, 17.66], [5.29, 1.57, 17.67], [7.92, 1.24, 19.26], [3.04, 4.91, 20.03], [2.71, 7.79, 7.49], [6.77, 5.44, 8.94], [4.03, 5.43, 8.93], [5.4, 7.81, 8.94], [2.7, 7.78, 10.68], [5.4, 6.22, 11.06], [2.69, 4.67, 11.68], [4.05, 7.01, 13.32], [1.35, 7.01, 13.32], [5.39, 4.67, 13.32], [2.68, 4.66, 14.98], [2.7, 7.81, 15.55], [5.34, 6.25, 16.03], [1.26, 8.56, 17.7], [4.04, 8.6, 17.75], [2.71, 6.31, 17.78], [5.74, 6.23, 19.26], [4.99, 0.22, 20.03], [-2.08, 8.39, 30.91], [-0.42, 7.91, 28.77], [-2.08, 8.39, 26.44], [-0.51, 8.01, 24.18], [-2.07, 8.46, 21.58], [5.8, 7.67, 30.91], [-3.33, 7.2, 28.77], [5.8, 7.67, 26.44], [-3.25, 7.26, 24.12], [5.8, 7.74, 22.05], [-2.91, 5.51, 30.91], [-1.25, 5.04, 28.77], [-2.91, 5.52, 26.44], [-1.3, 4.93, 24.18], [-2.89, 5.58, 21.97], [2.89, 6.95, 30.91], [4.56, 6.48, 28.77], [2.89, 6.96, 26.44], [4.51, 6.48, 24.12], [2.93, 6.91, 21.54], [4.97, 4.79, 30.91], [6.63, 4.32, 28.77], [4.97, 4.8, 26.44], [6.56, 4.38, 24.17], [4.83, 4.77, 21.93], [7.04, 2.64, 30.91], [8.71, 2.16, 28.77], [7.04, 2.64, 26.44], [8.69, 2.2, 24.12], [7.07, 2.77, 21.91], [-0.01, 6.23, 30.91], [1.65, 5.76, 28.77], [-0.01, 6.24, 26.44], [1.77, 5.78, 24.18], [-0.01, 6.24, 22.32], [2.06, 4.08, 30.91], [3.73, 3.6, 28.77], [2.06, 4.08, 26.44], [3.7, 3.52, 24.17], [1.99, 4.07, 21.97], [4.14, 1.92, 30.91], [5.8, 1.45, 28.77], [4.14, 1.93, 26.44], [5.86, 1.48, 24.17], [4.22, 1.84, 21.91], [0.82, 9.11, 30.91], [2.48, 8.63, 28.77], [0.82, 9.11, 26.44], [2.47, 8.53, 24.12], [0.85, 9.05, 21.96], [-0.84, 3.36, 30.91], [0.82, 2.88, 28.77], [-0.84, 3.36, 26.44], [0.71, 2.93, 24.12], [-0.91, 3.35, 21.59], [1.23, 1.2, 30.91], [2.9, 0.73, 28.77], [1.23, 1.21, 26.44], [2.91, 0.71, 24.12], [1.16, 1.17, 22.05], [9.12, 0.48, 30.91], [10.78, 0.01, 28.77], [9.12, 0.49, 26.44], [10.77, 0.01, 24.28], [9.17, 0.43, 22.05]], "relaxed_positions_A": [[0.01, 3.12, 7.49], [4.07, 0.77, 8.94], [1.34, 0.76, 8.93], [2.7, 3.14, 8.94], [-0.0, 3.11, 10.68], [2.7, 1.55, 11.06], [5.39, 9.34, 11.68], [1.35, 2.34, 13.32], [9.44, 2.34, 13.32], [2.7, 0.0, 13.32], [-0.0, 0.0, 15.0], [0.02, 3.12, 15.54], [2.71, 1.51, 16.01], [-1.29, 3.86, 17.78], [1.39, 3.97, 17.69], [0.04, 1.57, 17.75], [2.53, 1.79, 19.18], [8.02, 4.24, 20.01], [-2.69, 7.79, 7.49], [1.38, 5.44, 8.94], [-1.36, 5.43, 8.93], [0.01, 7.81, 8.94], [-2.7, 7.78, 10.68], [0.0, 6.22, 11.06], [8.09, 4.67, 11.68], [-1.35, 7.01, 13.32], [6.74, 7.01, 13.32], [0.0, 4.67, 13.32], [-2.7, 4.69, 14.99], [-2.71, 7.76, 15.54], [-0.0, 6.23, 16.08], [-4.06, 8.53, 17.74], [-1.42, 8.53, 17.8], [-2.67, 6.16, 17.69], [-0.02, 6.23, 19.36], [5.38, 9.34, 20.12], [5.4, 3.12, 7.49], [9.47, 0.77, 8.94], [6.73, 0.76, 8.93], [8.1, 3.14, 8.94], [5.39, 3.11, 10.68], [8.09, 1.55, 11.06], [-0.0, 9.34, 11.68], [6.74, 2.34, 13.32], [4.05, 2.34, 13.32], [8.09, 0.0, 13.32], [0.0, 9.33, 15.0], [5.38, 3.12, 15.47], [8.13, 1.6, 16.01], [4.1, 3.97, 17.64], [6.78, 3.81, 17.63], [5.29, 1.57, 17.63], [7.97, 1.32, 19.18], [3.09, 4.84, 20.01], [2.71, 7.79, 7.49], [6.77, 5.44, 8.94], [4.03, 5.43, 8.93], [5.4, 7.81, 8.94], [2.7, 7.78, 10.68], [5.4, 6.22, 11.06], [2.69, 4.67, 11.68], [4.05, 7.01, 13.32], [1.35, 7.01, 13.32], [5.39, 4.67, 13.32], [2.68, 4.67, 15.0], [2.67, 7.81, 15.54], [5.34, 6.24, 16.0], [1.26, 8.57, 17.7], [4.01, 8.61, 17.72], [2.69, 6.32, 17.8], [5.64, 6.26, 19.17], [5.03, 0.28, 20.02], [-2.09, 8.39, 30.86], [-0.42, 7.92, 28.72], [-2.09, 8.4, 26.39], [-0.53, 8.01, 24.13], [-2.0, 8.47, 21.62], [5.8, 7.67, 30.86], [-3.33, 7.2, 28.72], [5.8, 7.68, 26.39], [-3.25, 7.26, 24.08], [5.83, 7.76, 22.02], [-2.92, 5.52, 30.86], [-1.25, 5.04, 28.72], [-2.92, 5.52, 26.39], [-1.29, 4.91, 24.13], [-2.9, 5.61, 21.92], [2.89, 6.96, 30.86], [4.56, 6.48, 28.72], [2.89, 6.96, 26.39], [4.54, 6.47, 24.08], [2.92, 6.85, 21.61], [4.97, 4.8, 30.86], [6.63, 4.33, 28.72], [4.97, 4.8, 26.39], [6.6, 4.35, 24.12], [4.91, 4.75, 21.88], [7.04, 2.64, 30.86], [8.7, 2.17, 28.72], [7.04, 2.65, 26.39], [8.69, 2.18, 24.07], [7.01, 2.71, 21.87], [-0.01, 6.24, 30.86], [1.65, 5.76, 28.72], [-0.01, 6.24, 26.39], [1.77, 5.8, 24.13], [-0.02, 6.24, 22.25], [2.06, 4.08, 30.86], [3.73, 3.61, 28.72], [2.06, 4.09, 26.39], [3.7, 3.56, 24.12], [1.97, 4.06, 21.91], [4.14, 1.92, 30.86], [5.8, 1.45, 28.72], [4.14, 1.93, 26.39], [5.84, 1.46, 24.12], [4.2, 1.91, 21.89], [0.82, 9.11, 30.86], [2.48, 8.64, 28.72], [0.82, 9.12, 26.39], [2.49, 8.53, 24.08], [0.89, 9.05, 21.92], [-0.84, 3.36, 30.86], [0.82, 2.89, 28.72], [-0.84, 3.37, 26.39], [0.72, 2.93, 24.08], [-0.96, 3.41, 21.63], [1.23, 1.21, 30.86], [2.9, 0.73, 28.72], [1.23, 1.21, 26.39], [2.9, 0.72, 24.08], [1.14, 1.18, 22.02], [9.12, 0.49, 30.86], [10.78, 0.01, 28.72], [9.12, 0.49, 26.39], [10.77, 0.01, 24.24], [9.18, 0.41, 22.02]], "largest_force_eV_per_A": 0.069}, "run_times": ["structure search with the learned potential PET-MAD and D3 (137 atoms): 270 s on 16 vCPUs (AMD EPYC).", "r²SCAN+rVV10 relaxation of a slab in our DFT code, 3 runs (65 to 137 atoms): 76 to 734 s each on 16 vCPUs (AMD EPYC, Intel Xeon).", "r²SCAN+rVV10 single point of a slab in our DFT code, 2 runs (137 atoms): 228 to 274 s each on 60 vCPUs (AMD EPYC).", "r²SCAN+rVV10 relaxation of a slab in our DFT code, 2 runs (72 atoms): 389 to 670 s each on 16 vCPUs (AMD EPYC).", "r²SCAN+rVV10 single point of a slab in our DFT code, 2 runs (72 atoms): 377 to 1,200 s each on 16 vCPUs (AMD EPYC, Intel Xeon).", "r²SCAN+rVV10 single point of a slab in our DFT code (65 atoms): 104 s on 16 vCPUs (AMD EPYC)."]}